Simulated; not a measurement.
{"formula": "InCrO4F", "space_group": "C2/m", "property": "phonon spectrum", "method": {"name": "harmonic phonons by finite displacements in r²SCAN", "program": "Our DFT code for the forces and phonopy 4.13 for the dynamical matrices, with our own scripts for the force constants, their interpolation and the sums", "known_error": "In our tests of r²SCAN, 11 of 136 crystals with a measured structure had an imaginary mode, and in 7 crystals whose lowest mode was at 20i to 73i cm⁻¹, VASP's lay within 9 cm⁻¹ of it. Those tests had phonopy's usual interpolation, and not this one, which hasn't been tested against measurement. It's least sure for the softest sound waves, which it can make too stiff or too soft, above all in layers, chains or molecules."}, "notes": ["The force constants are from frozen waves at 6 distinct wavevectors, on a superlattice that is at least 11 Å across.", "The LO–TO splitting is from Born charges and ε∞ found by perturbation theory in our DFT code with r²SCAN.", "The optical frequencies at Γ are without the shift of the longitudinal modes.", "The zone's boundary is listed only where a wave doubles the cell.", "A negative frequency is an imaginary one.", "Wavevectors q are in the reciprocal axes of the conventional cell.", "The remaining notes are on the crystal's structure and ground state.", "In a chromate or an alkali metal's vanadate, the gap in r²SCAN can be too wide, as four were by 15 to 23% in our tests."], "caution": "Some of these results are doubtful; see the notes after them.", "structure": {"cell": {"a": 8.607, "b": 6.9, "c": 8.431, "beta": 119.31}, "sites": [["In", "4i", 0.1744, 0, 0.2082], ["Cr", "4i", 0.3528, 0, 0.6885], ["O", "4i", 0.1998, 0, 0.4724], ["O", "4i", 0.4515, 0, 0.2982], ["O", "8j", 0.1703, 0.3081, 0.2114], ["F", "4i", 0.1065, 0, 0.9325]], "relaxed_in": "r²SCAN", "starting_structure": "a calculated one from the Alexandria database"}, "values": {"has_imaginary_modes": true, "most_imaginary_frequency_cm-1": -39, "most_imaginary_at": "Γ", "highest_frequency_cm-1": 1045, "optical_frequencies_at_gamma_cm-1": [-39, 38, 60, 60, 87, 108, 118, 146, 147, 149, 171, 180, 183, 223, 252, 320, 322, 336, 342, 344, 356, 363, 368, 376, 386, 406, 406, 430, 433, 447, 451, 901, 906, 920, 940, 944, 952, 980, 991], "highest_longitudinal_frequency_at_gamma_cm-1": 1044, "frequencies_at_zone_boundary_cm-1": {"q = (0, 0, 1/2)": [-27, 14, 29, 38, 52, 67, 77, 91, 104, 113, 120, 136, 155, 166, 178, 214, 239, 247, 315, 323, 334, 347, 348, 355, 360, 370, 376, 385, 400, 417, 436, 447, 453, 473, 900, 906, 921, 935, 949, 966, 979, 1035], "q = (1/2, 1/2, 1/2)": [32, 43, 55, 89, 97, 103, 104, 111, 119, 141, 142, 157, 167, 171, 176, 192, 243, 246, 267, 288, 325, 332, 351, 355, 364, 366, 373, 385, 420, 424, 437, 443, 450, 453, 887, 894, 925, 932, 964, 968, 1014, 1037], "q = (1, 0, 1/2)": [34, 40, 52, 88, 88, 90, 98, 108, 117, 132, 144, 146, 151, 164, 182, 204, 237, 243, 317, 320, 328, 329, 340, 352, 362, 372, 376, 380, 398, 410, 429, 441, 453, 462, 898, 915, 940, 948, 958, 964, 1012, 1014], "q = (1/2, 1/2, 0)": [38, 44, 69, 92, 94, 100, 106, 114, 118, 120, 140, 152, 168, 171, 197, 211, 232, 239, 277, 278, 329, 331, 346, 358, 364, 365, 375, 380, 420, 424, 433, 444, 450, 457, 891, 904, 922, 925, 965, 968, 1005, 1044], "q = (1, 0, 0)": [53, 60, 64, 72, 84, 85, 106, 113, 114, 138, 145, 147, 149, 164, 168, 180, 231, 268, 309, 322, 329, 333, 347, 350, 360, 366, 377, 383, 396, 417, 430, 439, 456, 461, 895, 915, 934, 953, 959, 962, 1002, 1026]}, "dispersion_cm-1": {"(ζ, 0, 0)": {"ζ = 0": [-39, 0, 0, 0, 38, 60, 60, 87, 109, 118, 146, 147, 149, 180, 183, 198, 226, 252, 320, 322, 336, 342, 347, 356, 363, 372, 376, 386, 407, 413, 433, 433, 451, 468, 901, 920, 940, 943, 944, 954, 980, 1040], "ζ = 1/2*": [33, 50, 51, 67, 76, 79, 85, 98, 105, 112, 138, 146, 149, 165, 181, 215, 230, 249, 315, 323, 332, 339, 344, 357, 365, 368, 373, 384, 405, 416, 424, 443, 451, 461, 898, 918, 937, 948, 953, 961, 987, 1030], "ζ = 1": [53, 60, 64, 72, 84, 85, 106, 113, 114, 138, 145, 147, 149, 164, 168, 180, 231, 268, 309, 322, 329, 333, 347, 350, 360, 366, 377, 383, 396, 417, 430, 439, 456, 461, 895, 915, 934, 953, 959, 962, 1002, 1026]}, "(0, ζ, 0)": {"ζ = 0": [-39, 0, 0, 0, 39, 60, 60, 87, 108, 118, 146, 147, 168, 171, 183, 202, 223, 252, 322, 333, 342, 344, 356, 359, 363, 368, 377, 386, 406, 407, 430, 433, 447, 451, 901, 906, 920, 940, 952, 980, 991, 1044], "ζ = 1/2*": [43, 49, 74, 77, 88, 100, 109, 114, 116, 143, 146, 152, 165, 170, 172, 211, 228, 256, 266, 290, 326, 332, 346, 356, 361, 365, 377, 379, 420, 430, 430, 438, 447, 462, 891, 903, 928, 933, 962, 971, 1007, 1036], "ζ = 1": [53, 60, 64, 72, 84, 85, 106, 113, 114, 138, 145, 147, 149, 164, 168, 180, 231, 268, 309, 322, 329, 333, 347, 350, 360, 366, 377, 383, 396, 417, 430, 439, 456, 461, 895, 915, 934, 953, 959, 962, 1002, 1026]}, "(0, 0, ζ)": {"ζ = 0": [-39, 0, 0, 0, 38, 60, 60, 87, 110, 118, 146, 147, 149, 180, 183, 188, 229, 252, 320, 322, 336, 342, 344, 356, 363, 371, 376, 386, 407, 420, 433, 439, 451, 479, 901, 907, 920, 940, 944, 966, 980, 1035], "ζ = 1/4*": [-35, 15, 20, 38, 41, 61, 68, 80, 111, 119, 135, 140, 153, 168, 179, 206, 235, 249, 317, 322, 335, 344, 345, 358, 361, 370, 376, 385, 403, 418, 434, 444, 451, 477, 901, 907, 921, 937, 947, 966, 979, 1035], "ζ = 1/2": [-27, 14, 29, 38, 52, 67, 77, 91, 104, 113, 120, 136, 155, 166, 178, 214, 239, 247, 315, 323, 334, 347, 348, 355, 360, 370, 376, 385, 400, 417, 436, 447, 453, 473, 900, 906, 921, 935, 949, 966, 979, 1035]}}, "density_of_states": {"bin_width_cm-1": 100, "percent_of_modes": [15, 21, 8, 22, 14, 0, 0, 0, 3, 13, 4], "percent_imaginary": 0.1}, "mean_frequency_cm-1": null, "zero_point_energy_meV_per_atom": null, "vibrational_entropy_J_per_K_mol_atoms": null, "isochoric_heat_capacity_J_per_K_mol_atoms": null}, "ground_state": {"method": "r²SCAN", "program": "our DFT code", "energy_above_hull_meV_per_atom": 0, "magnetic_order": "none"}, "notes_on_the_results": {"notes": ["For the interpolation, each force constant, apart from the dipoles' part, which is summed by Ewald's method, is shared among its pair's periodic images, with weights that fall as the seventh power of their distance, and the shares are then adjusted to meet Born and Huang's conditions of rotational invariance and zero stress. That leaves the modes at the superlattice's own wavevectors as they were calculated.", "There are imaginary modes at 2 of the 6 wavevectors that were calculated. The lowest calculated mode is 39i cm⁻¹ at Γ. It has 75% of its kinetic energy on O and 13% on In. O moves furthest. So the crystal would distort at 0 K, unless zero-point motion prevents it. Heat can make such a structure stable, which harmonic phonons can't show.", "The sums over the modes don't count as values, since they need every mode to be real. With every imaginary mode, which is 0.1% of all, taken as a real one of the same size, the sums over the zone give a mean frequency of 381 cm⁻¹, a zero-point energy of 70.9 meV per atom, and at 298 K an entropy of 22.8 and a heat capacity of 18.6 J/(K·mol of atoms). The lowest gap in the spectrum runs from 389 to 396 cm⁻¹.", "The dispersion's lines are in the reciprocal axes of the conventional cell, and run from Γ up to the wave that doubles the primitive cell. A point with * is interpolated, which is least sure for the lowest branches, and can make a real mode imaginary, or an imaginary one real. At ζ = 0 the longitudinal modes have their shift for that direction."]}, "run_times": {"this_property": ["Our DFT code, r²SCAN single point, 27 runs (14 atoms, 96 k-points): 19 to 41 s each on 4 vCPUs (AMD EPYC), summing to 14 min.", "Our DFT code, r²SCAN single point, 81 runs (28 atoms, 48 k-points): 10 to 28 s each on 16 vCPUs, summing to 27 min.", "Our DFT code, r²SCAN DFPT permittivity and Born charges with their ground state (14 atoms, 80 k-points, further k-points of its own for the field's response): 9 s on 16 vCPUs (AMD EPYC).", "phonopy, phonon spectrum and thermal properties from given force constants (14 atoms): 6 s on 4 vCPUs (AMD EPYC).", "phonopy, phonon spectrum and thermal properties from given force constants (14 atoms): 32 s on 1 vCPU (Intel Xeon).", "phonopy, phonon density of states from given force constants (14 atoms): 12 s on 1 vCPU (Intel Xeon).", "phonopy, phonon dispersion from given force constants (14 atoms): 1 s on 1 vCPU (Intel Xeon).", "Together these used 8.1 vCPU-hours."]}}